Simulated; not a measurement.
{"formula": "Tl3AsO4", "space_group": "P6_3", "property": "band gap under pressure", "method": {"name": "r²SCAN, from cells of slightly less and more volume with the shape and atoms relaxed, at 0 K", "program": "dft", "known_error": "In our tests of r²SCAN on nine mostly stiff crystals without moments, the gap's dE/d ln V was on average 1.0 eV from the measured one and its dE/dP 7 meV per GPa, though a soft crystal's error per GPa can be many times that."}, "notes": ["The slopes leave out spin–orbit coupling, which can change them.", "The remaining notes are on the crystal's structure and ground state.", "The gap in r²SCAN is typically 20 to 30% too narrow, by our tests."], "caution": "Some of these results are doubtful; see the notes after them.", "values": {"gap_slope_with_pressure_meV_per_GPa": -137, "gap_slope_with_log_volume_eV": 1.32, "least_direct_gap_slope_with_log_volume_eV": 0.98, "hydrostatic_bulk_modulus_GPa": 9.6}, "structure": {"cell": {"a": 8.737, "c": 5.206}, "sites": [["Tl", "6c", 0.089, 0.3623, 0], ["As", "2b", "1/3", "2/3", 0.4849], ["O", "2b", "1/3", "2/3", 0.1552], ["O", "6c", 0.1249, 0.5253, 0.5853]], "relaxed_in": "r²SCAN", "starting_structure": "a calculated one from the Materials Project"}, "ground_state": {"method": "r²SCAN", "program": "dft", "energy_above_hull_meV_per_atom": 0, "band_gap_eV": 2.88, "band_gap_with_spin_orbit_eV": 2.8, "magnetic_order": "none"}, "notes_on_the_results": {"notes": ["With 2% less and more volume (steps of 0.02 in ln V), and the shape and atoms relaxed, the pressure changes by +0.21 and −0.18 GPa, which is a bulk modulus of 9.6 GPa. Each 1% of volume changes a by 0.50% and c by 0.00%.", "The r²SCAN gap changes by −27 meV when squeezed and by +25 meV when stretched, so dE/d ln V is 1.32 eV and dE/dP is −137.1 meV per GPa.", "The least direct gap changes by −19 meV when squeezed and by +21 meV when stretched, so its dE/d ln V is 0.98 eV and its dE/dP is −101.6 meV per GPa.", "A slope of under 1 eV in the volume is within the method's error, so even its sign is unsure."]}, "run_times": {"this_property": ["r²SCAN relaxation in a fixed cell, 5 runs (16 atoms, 175 k-points): from 10 s (1 step) to 27 s (5 steps) on 16 vCPUs (AMD EPYC), summing to 91 s.", "r²SCAN single point with band energies, 3 runs (16 atoms, 45 k-points, bands at 30 k-points): 27 to 28 s each on 4 vCPUs (AMD EPYC), summing to 82 s.", "Together these used 30 vCPU-minutes."]}}